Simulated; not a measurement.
{"step": "cyclo[C(CH3)(O)CHCHCHCH]* → (MeCp)* + O*", "abbreviations": {"MeCp": "methylcyclopentadienyl, C6H7"}, "face": "Rh(211)", "about": "Part of a network of reactions for the thermal atomic layer deposition of Rh on itself. The slab was cut from the crystal at rev-vdW-DF2's lattice (a = 3.811 Å), and is 8.4 Å thick, with its lowest 50% of atoms held. It has (111) terraces three atoms wide, between (100) steps. In rev-vdW-DF2's tests of this slab with Cl, CO and an adatom, a finer k-mesh than the energies' moved an energy of adsorption by up to 0.02 eV (1.3%), a wider cell (where the site was the same) by 0.006 eV (0.4%), and more held layers by 0.03 eV (1.7%), where the percentages are of those energies' mean size. The clean slab has no moment in rev-vdW-DF2, but r²SCAN+rVV10 has a magnetic state that is 2 meV an atom lower, which isn't used.", "method": "Plane-wave PAW DFT in our DFT code. rev-vdW-DF2 made the structures and vibrations, from starts that learned potentials proposed, and r²SCAN+rVV10, optB88-vdW and RPBE are single points on those structures. optB88-vdW is close kin to rev-vdW-DF2, so their agreement shows little, and RPBE has no dispersion, so it binds large fragments too weakly. A star marks what is adsorbed. Each fragment is alone in its cell on a clean face, where a film that grows is crowded and rough. Energies are electronic, with no zero-point energy unless they say so. The slab is Rh72, with its lowest 36 atoms held, in a cell of 1.07 nm² by 25 Å, with a dipole correction. Its k-mesh is 2×2 shifted for structures and 3×3 for energies, which are extrapolated from a Gaussian smearing of 0.2 eV. Each energy had a search for lower electronic states. rev-vdW-DF2's also tested for a magnet, and the other methods have spin only where it found one. Wavenumbers are with the slab held still, so by the reduced mass the stretch of a bond to one of its atoms is too low, by up to about half where that atom is much the lighter. Reactants and products are each at their lowest found, and apart, from runs that aren't among those timed here. Atoms count as bonded within 1.22 times the sum of their covalent radii plus 0.1 Å, and hollows of different stacking aren't told apart.", "search": "The learned potential PET-MAD began 18 scans and 40 guesses with the bonds half made, and refined the lowest, which it also tried at 24 other places. Another learned potential climbed from 32 copies of the lowest tops. DFT tried 2 of the lowest paths, and a lower one may exist. Moves between sites and conformers are taken to be faster than the step. One calculator jumped between all these structures, which is the likely cause of any warning on its trajectory's energy.", "known_errors": ["Against 15 barriers of small molecules on Ru, Rh, Ir and NiAl, derived from measurements (three are those of functionals that match molecular beams, one of them RPBE), the mean absolute error was 0.41 eV (46% of the mean size) in rev-vdW-DF2, 0.50 (55%) in r²SCAN+rVV10, 0.35 (39%) in optB88-vdW and 0.16 (18%) in RPBE. On average rev-vdW-DF2 put the 7 from the gas 0.56 eV (77%) too low, the 5 splittings on the surface 0.29 eV (31%) too low and the 3 recombinations 0.28 eV (22%) too high. In rev-vdW-DF2, 29 differences between them of over 0.2 eV (0.87 on average) were 58% off, and 86% had the right sign. So rev-vdW-DF2 missed our pass mark (0.2 eV and 25%, with differences under 50% off and 85% right in sign). RPBE met it. Trends between faces are barely tested. No measured case had a halogen, a precursor or a large ligand, or was on Mo or a silicide.", "A random 162 steps were searched again on PET-MAD alone, about three times as hard and from another seed. In rev-vdW-DF2 its top was over 0.1 eV lower (about 14% of a typical barrier) in 24, and that much higher in 11. Only 10 of the lower ones were converged saddles that lead to the products, and those were at most 0.5 eV lower.", "As a test of the program alone, VASP made r²SCAN+rVV10 single points on the same structures for 1099 steps of smaller fragments without spin. Its barriers differed from our DFT code's by a mean 0.004 eV (0.6% of their mean size), and by at most 0.03."], "outcome": "The top is a saddle that was converged on DFT's forces, with a negative curvature along its mode. DFT relaxations from its two sides gave the structures before and after it. Those could stop at 0.05 eV/Å, so either may be a shelf and no true minimum.", "top_above_the_reactants_eV": {"rev-vdW-DF2": 0.44, "r²SCAN+rVV10": 0.41, "optB88-vdW": 0.42, "RPBE": 0.57, "range": "0.16 eV, 35% of their mean size (0.03 eV without RPBE)"}, "reaction_energy_eV": {"rev-vdW-DF2": -0.91, "r²SCAN+rVV10": -0.91, "optB88-vdW": -0.92, "RPBE": -1.12, "range": "0.21 eV, 22% of their mean size (0.01 eV without RPBE)", "signs": "agree"}, "rates": {"about": "By transition-state theory, at kT/h over the highest in free energy of the top and the two sides, with no tunnelling, diffusion or count of equivalent paths. Where two fragments meet, a constant is per site, and is to be multiplied by both coverages. The adsorbate's atoms vibrate harmonically on a rigid slab, with imaginary modes and those under 50 cm⁻¹ raised to that, which understates the entropy of what is loosely bound.", "°C": [200, 300, 400], "forward": {"rev-vdW-DF2_zero_point_change_to_the_top_eV": -0.03, "rev-vdW-DF2_prefactor_over_the_top_at_300_°C_per_s": "8.6e+12", "log10_rate_constant_per_s": {"rev-vdW-DF2": [8.6, 9.4, 9.9], "r²SCAN+rVV10": [8.8, 9.6, 10.1], "optB88-vdW": [8.8, 9.6, 10.1], "RPBE": [7.2, 8.3, 9.0], "range": [1.6, 1.3, 1.1], "range_without_RPBE": [0.2, 0.2, 0.2]}}, "backward": {"rev-vdW-DF2_zero_point_change_to_the_top_eV": 0.01, "rev-vdW-DF2_prefactor_over_the_top_at_300_°C_per_s": "1.0e+12", "log10_rate_constant_per_s": {"rev-vdW-DF2": [-2.4, 0.1, 1.9], "r²SCAN+rVV10": [-2.1, 0.4, 2.1], "optB88-vdW": [-2.3, 0.2, 2.0], "RPBE": [-6.0, -2.8, -0.6], "range": [3.9, 3.2, 2.7], "range_without_RPBE": [0.3, 0.3, 0.2]}}}, "in_rev-vdW-DF2": {"apart": {"cyclo[C(CH3)(O)CHCHCHCH]*": "O to 2 Rh; C to 1 Rh (×4)", "(MeCp)*": "C to 1 Rh (×5)", "O*": "O to 2 Rh"}, "along_the_path": {"before": {"eV_against_the_top_on_the_structures_mesh": -0.29, "parting_C5–O6_Å": 1.47, "bonded": "O to 3 Rh; C to 1 Rh (×4)"}, "top": {"eV_against_the_top_on_the_structures_mesh": 0.0, "parting_C5–O6_Å": 1.93, "bonded": "O to 3 Rh; C to 1 Rh (×4)"}, "after": {"eV_against_the_top_on_the_structures_mesh": -0.46, "parting_C5–O6_Å": 2.89, "bonded": "O to 3 Rh; C to 1 Rh (×4)"}}, "at_the_top": {"bonds_to_the_slab_Å": {"O6–Rh(s)": [2.01, 2.06, 2.06], "C7–Rh(s)": [2.15], "C9–Rh(s)": [2.15], "C11–Rh(s)": [2.15], "C13–Rh(s)": [2.15]}, "own_bonds_Å": {"C1–C5": 1.49, "C5–C7": 1.48, "C7–C9": 1.44, "C9–C11": 1.48, "C5–C13": 1.48, "C11–C13": 1.44}, "bader_charge_e": -0.66, "bader_charges_e": {"C1": 0.04, "C5": 0.13, "O6": -0.78, "C7": -0.09, "C9": -0.08, "C11": -0.08, "C13": -0.09}, "work_function_eV": {"clean": 5.15, "with_it": 4.25}, "d_band_centre_of_the_bonded_atoms_when_clean_eV": -1.76, "largest_move_of_a_slab_atom_Å": 0.11, "wavenumbers_cm-1": "295i 106 131 145 221 226 297 347 383 386 407 446 571 593 632 736 755 767 800 849 877 941 949 982 1004 1037 1166 1200 1238 1292 1347 1353 1363 1418 1419 2917 2982 3011 3082 3084 3094 3105", "structure_Å": "C1 0.00 0.00 2.62; H2 1.07 -0.11 2.37; H3 -0.12 -0.14 3.70; H4 -0.32 1.02 2.37; C5 -0.83 -1.02 1.91; O6 -0.32 -0.40 0.15; C7 -0.47 -2.45 1.95; H8 0.52 -2.76 2.27; C9 -1.67 -3.22 2.10; H10 -1.73 -4.21 2.55; C11 -2.82 -2.29 2.10; H12 -3.78 -2.53 2.55; C13 -2.30 -0.95 1.95; H14 -2.81 -0.04 2.27; Rh(s) -1.68 0.13 -1.31; Rh(s) 0.46 -1.62 -1.31; Rh(s) 0.84 1.03 -0.65; Rh(s) -0.99 -3.38 0.07; Rh(s) -3.11 -1.65 0.07"}}, "run_times": ["a search for a fragment's poses with the learned potential PET-MAD (86 atoms): 508 s on 16 vCPUs (AMD EPYC).", "a search for a step's saddles with the learned potential PET-MAD (86 atoms): 989 s on 16 vCPUs (AMD EPYC).", "rev-vdW-DF2 search for a saddle and its ends in our DFT code, with the learned potential PET-MAD choosing the steps (86 atoms): 540 s on 16 vCPUs (AMD EPYC).", "rev-vdW-DF2 relaxation of a slab in our DFT code (72 atoms): 34 s on 16 vCPUs (AMD EPYC).", "rev-vdW-DF2 single point on a slab in our DFT code, with a search for lower electronic states, 3 runs (72 to 86 atoms): 25 to 872 s each on 16 vCPUs (AMD EPYC, Intel Xeon).", "r²SCAN+rVV10 single point on a slab in our DFT code, with a search for lower electronic states, 2 runs (72 to 86 atoms): 122 to 184 s each on 16 vCPUs (AMD EPYC).", "optB88-vdW single point on a slab in our DFT code, with a search for lower electronic states, 2 runs (72 to 86 atoms): 38 to 111 s each on 16 vCPUs (AMD EPYC, Intel Xeon).", "RPBE single point on a slab in our DFT code, with a search for lower electronic states, 2 runs (72 to 86 atoms): 29 to 117 s each on 16 vCPUs (AMD EPYC, Intel Xeon).", "searches for saddles and their ends with a learned potential, and not DFT (86 atoms): 25 s on one shared H100.", "rev-vdW-DF2 force constants of an adsorbate by finite differences in our DFT code, 3 runs (86 atoms): 481 to 1,061 s each on 16 vCPUs (AMD EPYC, Intel Xeon)."]}